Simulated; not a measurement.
{"material": "amorphous Sn₀.₆Ta₀.₄O₂.₂ on 4H-SiC", "family": "amorphous insulators on GaN and silicon carbide", "design": {"channel": "4H-SiC", "host": "Sn", "guest": "Ta", "share": 0.4, "nitrogen": 0}, "what": "one periodic stack of amorphous Sn₀.₆Ta₀.₄O₂.₂ and 4H-SiC(0001), with two interfaces", "formula": "Sn18Ta12C120H24O78Si120", "method": "Quenched from the melt with the learned potential PET-MAD, and partly relaxed in r²SCAN with the channel's inner planes held. The barriers use this stack's line-up, HSE06 edges for the channel, and dielectric-dependent PBE0 edges for the vibrating glass. The channel is two mirrored halves, whose backs are capped with hydrogen and face each other across a gap.", "check_against_measurements": {"summary": "Barriers for holes were compared with 18 photoemission values from three groups, mostly of simple oxides on GaN. A change of insulator within one group's values was 0.63 eV off, against 1.03 eV for predicting no change, but among the metal oxides alone it was hardly better than predicting no change. Barriers for electrons failed the same check (1.6 eV off, no better than no change), and oxynitrides, the interface's own dipole and the other properties are unchecked.", "properties": {"barrier for holes": {"bar": "missed, with an error in a change of 0.63 eV, where 0.5 was allowed and predicting no change gives 1.03", "least_change_taken_as_resolved": "0.65 eV"}}, "failed": {"barrier for electrons": "an error in a change of 1.63 eV, against a bar of 0.50 and 1.60 for predicting no change"}}, "known_limit": "Against 12 measured cases on GaN and SiC, ten of this method's conduction edges were within about 0.8 eV, as often high as low. MgO's was about 3 eV too low, and that of an oxide of Al and Ti 1.5 eV too high. So a change in the barrier for electrons between insulators was no better than predicting none.", "caveats": ["By our own rule, a cell is partly crystallised if its cations' strongest Bragg peak is over half a perfect crystal's. Glassy ones have 0.15 to 0.4 of it, and some lie between.", "The hybrid's gaps of these glasses can miss those of real films by about 2 eV either way. Silica's is 9.9 eV against a measured 8.9 (Afanas'ev and Stesmans, 2000), and MgO's barriers on GaN are 2.3 eV for holes and 0.1 for electrons, against a measured 1.2 and 2.8 (Supardan and colleagues, 2019)."], "quench_ps": 13.8, "partly_crystallised": false, "strongest_bragg_peak_of_the_cations": 0.238, "barriers_ev": {"electrons": -0.763, "holes": 2.06}, "r2scan_gap_at_one_k_point_ev": 1.596, "largest_force_left_ev_angstrom": 0.173, "structure_from_learned_potential": {"lattice_angstrom": [[9.228, 5.328, 0.0], [-9.228, 5.328, 0.0], [0.0, 0.0, 44.253]], "sites_fractional": [["Si", 0.9964, 0.5019, 0.6178], ["Si", 0.1697, 0.838, 0.6192], ["Si", 0.9982, 0.0094, 0.6212], ["Si", 0.1676, 0.3355, 0.6196], ["Si", 0.3285, 0.668, 0.6211], ["Si", 0.3312, 0.1693, 0.6214], ["Si", 0.4993, 0.5063, 0.6199], ["Si", 0.6672, 0.8378, 0.6174], ["Si", 0.5033, 0.0071, 0.6205], ["Si", 0.6682, 0.3376, 0.6199], ["Si", 0.832, 0.6694, 0.6179], ["Si", 0.8334, 0.1714, 0.6194], ["C", 0.166, 0.6688, 0.6049], ["C", 0.336, 0.0056, 0.6054], ["C", 0.1668, 0.1698, 0.6052], ["C", 0.332, 0.5039, 0.6057], ["C", 0.4965, 0.8349, 0.6062], ["C", 0.4996, 0.3374, 0.6066], ["C", 0.6658, 0.6694, 0.604], ["C", 0.8325, 0.0052, 0.6045], ["C", 0.668, 0.1714, 0.605], ["C", 0.8311, 0.5031, 0.6037], ["C", 0.0003, 0.8395, 0.6064], ["C", 0.0009, 0.3356, 0.605], ["Si", 0.167, 0.6671, 0.5625], ["Si", 0.3341, 0.0015, 0.563], ["Si", 0.1667, 0.1669, 0.5629], ["Si", 0.3329, 0.5007, 0.5628], ["Si", 0.4986, 0.8333, 0.563], ["Si", 0.4997, 0.3338, 0.5634], ["Si", 0.6663, 0.6666, 0.5621], ["Si", 0.8336, 0.0013, 0.5624], ["Si", 0.6667, 0.1673, 0.5626], ["Si", 0.8325, 0.5002, 0.562], ["Si", 0.0002, 0.835, 0.5631], ["Si", 0.0001, 0.3332, 0.5625], ["C", 0.1667, 0.5, 0.5483], ["C", 0.3333, 0.8333, 0.5483], ["C", 0.1667, 1.0, 0.5483], ["C", 0.3333, 0.3333, 0.5483], ["C", 0.5, 0.6667, 0.5483], ["C", 0.5, 0.1667, 0.5483], ["C", 0.6667, 0.5, 0.5483], ["C", 0.8333, 0.8333, 0.5483], ["C", 0.6667, 1.0, 0.5483], ["C", 0.8333, 0.3333, 0.5483], ["C", 0.0, 0.6667, 0.5483], ["C", 0.0, 0.1667, 0.5483], ["Si", 0.1667, 0.5, 0.5055], ["Si", 0.3333, 0.8333, 0.5055], ["Si", 0.1667, 1.0, 0.5055], ["Si", 0.3333, 0.3333, 0.5055], ["Si", 0.5, 0.6667, 0.5055], ["Si", 0.5, 0.1667, 0.5055], ["Si", 0.6667, 0.5, 0.5055], ["Si", 0.8333, 0.8333, 0.5055], ["Si", 0.6667, 1.0, 0.5055], ["Si", 0.8333, 0.3333, 0.5055], ["Si", 0.0, 0.6667, 0.5055], ["Si", 0.0, 0.1667, 0.5055], ["C", 0.1667, 0.6667, 0.4912], ["C", 0.3333, 0.0, 0.4912], ["C", 0.1667, 0.1667, 0.4912], ["C", 0.3333, 0.5, 0.4912], ["C", 0.5, 0.8333, 0.4912], ["C", 0.5, 0.3333, 0.4912], ["C", 0.6667, 0.6667, 0.4912], ["C", 0.8333, 0.0, 0.4912], ["C", 0.6667, 0.1667, 0.4912], ["C", 0.8333, 0.5, 0.4912], ["C", 0.0, 0.8333, 0.4912], ["C", 0.0, 0.3333, 0.4912], ["Si", 0.1667, 0.6667, 0.4486], ["Si", 0.3333, 0.0, 0.4486], ["Si", 0.1667, 0.1667, 0.4486], ["Si", 0.3333, 0.5, 0.4486], ["Si", 0.5, 0.8333, 0.4486], ["Si", 0.5, 0.3333, 0.4486], ["Si", 0.6667, 0.6667, 0.4486], ["Si", 0.8333, 0.0, 0.4486], ["Si", 0.6667, 0.1667, 0.4486], ["Si", 0.8333, 0.5, 0.4486], ["Si", 0.0, 0.8333, 0.4486], ["Si", 0.0, 0.3333, 0.4486], ["C", 1.0, 0.5, 0.4345], ["C", 0.1667, 0.8333, 0.4345], ["C", 0.0, 0.0, 0.4345], ["C", 0.1667, 0.3333, 0.4345], ["C", 0.3333, 0.6667, 0.4345], ["C", 0.3333, 0.1667, 0.4345], ["C", 0.5, 0.5, 0.4345], ["C", 0.6667, 0.8333, 0.4345], ["C", 0.5, 1.0, 0.4345], ["C", 0.6667, 0.3333, 0.4345], ["C", 0.8333, 0.6667, 0.4345], ["C", 0.8333, 0.1667, 0.4345], ["Si", 1.0, 0.5, 0.3917], ["Si", 0.1667, 0.8333, 0.3917], ["Si", 0.0, 0.0, 0.3917], ["Si", 0.1667, 0.3333, 0.3917], ["Si", 0.3333, 0.6667, 0.3917], ["Si", 0.3333, 0.1667, 0.3917], ["Si", 0.5, 0.5, 0.3917], ["Si", 0.6667, 0.8333, 0.3917], ["Si", 0.5, 1.0, 0.3917], ["Si", 0.6667, 0.3333, 0.3917], ["Si", 0.8333, 0.6667, 0.3917], ["Si", 0.8333, 0.1667, 0.3917], ["C", 0.1667, 0.6667, 0.3774], ["C", 0.3333, 0.0, 0.3774], ["C", 0.1667, 0.1667, 0.3774], ["C", 0.3333, 0.5, 0.3774], ["C", 0.5, 0.8333, 0.3774], ["C", 0.5, 0.3333, 0.3774], ["C", 0.6667, 0.6667, 0.3774], ["C", 0.8333, 0.0, 0.3774], ["C", 0.6667, 0.1667, 0.3774], ["C", 0.8333, 0.5, 0.3774], ["C", 0.0, 0.8333, 0.3774], ["C", 0.0, 0.3333, 0.3774], ["H", 0.1667, 0.6667, 0.3532], ["H", 0.3333, 0.0, 0.3532], ["H", 0.1667, 0.1667, 0.3532], ["H", 0.3333, 0.5, 0.3532], ["H", 0.5, 0.8333, 0.3532], ["H", 0.5, 0.3333, 0.3532], ["H", 0.6667, 0.6667, 0.3532], ["H", 0.8333, 0.0, 0.3532], ["H", 0.6667, 0.1667, 0.3532], ["H", 0.8333, 0.5, 0.3532], ["H", 0.0, 0.8333, 0.3532], ["H", 0.0, 0.3333, 0.3532], ["Si", 0.0056, 0.5018, 0.0024], ["Si", 0.1691, 0.8363, 0.0004], ["Si", 0.0067, 0.0035, 0.9978], ["Si", 0.1672, 0.3321, 0.0009], ["Si", 0.3332, 0.6686, 0.9996], ["Si", 0.3361, 0.1694, 0.9999], ["Si", 0.4962, 0.5033, 0.9974], ["Si", 0.6651, 0.8346, 0.9995], ["Si", 0.496, 0.0015, 0.9992], ["Si", 0.6773, 0.3351, 0.9969], ["Si", 0.832, 0.6659, 0.9983], ["Si", 0.8371, 0.1672, 0.0001], ["C", 0.1696, 0.6705, 0.0151], ["C", 0.3333, 0.0025, 0.0154], ["C", 0.1687, 0.1675, 0.0149], ["C", 0.3318, 0.5012, 0.0146], ["C", 0.4996, 0.8355, 0.014], ["C", 0.5074, 0.3381, 0.0118], ["C", 0.6662, 0.6677, 0.0131], ["C", 0.836, 0.9996, 0.0131], ["C", 0.668, 0.1664, 0.0132], ["C", 0.8359, 0.5021, 0.0139], ["C", 0.999, 0.8332, 0.0131], ["C", 0.0011, 0.3321, 0.0157], ["Si", 0.1676, 0.6676, 0.0571], ["Si", 0.3334, 0.0006, 0.057], ["Si", 0.1669, 0.1665, 0.0568], ["Si", 0.3332, 0.5002, 0.0566], ["Si", 0.4998, 0.8337, 0.0565], ["Si", 0.5021, 0.3346, 0.0554], ["Si", 0.6664, 0.6666, 0.056], ["Si", 0.834, 0.9998, 0.0561], ["Si", 0.6666, 0.1668, 0.0561], ["Si", 0.833, 0.5003, 0.0565], ["Si", 0.9995, 0.8333, 0.0561], ["Si", 0.0002, 0.3328, 0.0574], ["C", 0.1667, 0.5, 0.071], ["C", 0.3333, 0.8333, 0.071], ["C", 0.1667, 1.0, 0.071], ["C", 0.3333, 0.3333, 0.071], ["C", 0.5, 0.6667, 0.071], ["C", 0.5, 0.1667, 0.071], ["C", 0.6667, 0.5, 0.071], ["C", 0.8333, 0.8333, 0.071], ["C", 0.6667, 1.0, 0.071], ["C", 0.8333, 0.3333, 0.071], ["C", 0.0, 0.6667, 0.071], ["C", 0.0, 0.1667, 0.071], ["Si", 0.1667, 0.5, 0.1138], ["Si", 0.3333, 0.8333, 0.1138], ["Si", 0.1667, 1.0, 0.1138], ["Si", 0.3333, 0.3333, 0.1138], ["Si", 0.5, 0.6667, 0.1138], ["Si", 0.5, 0.1667, 0.1138], ["Si", 0.6667, 0.5, 0.1138], ["Si", 0.8333, 0.8333, 0.1138], ["Si", 0.6667, 1.0, 0.1138], ["Si", 0.8333, 0.3333, 0.1138], ["Si", 0.0, 0.6667, 0.1138], ["Si", 0.0, 0.1667, 0.1138], ["C", 0.1667, 0.6667, 0.128], ["C", 0.3333, 0.0, 0.128], ["C", 0.1667, 0.1667, 0.128], ["C", 0.3333, 0.5, 0.128], ["C", 0.5, 0.8333, 0.128], ["C", 0.5, 0.3333, 0.128], ["C", 0.6667, 0.6667, 0.128], ["C", 0.8333, 0.0, 0.128], ["C", 0.6667, 0.1667, 0.128], ["C", 0.8333, 0.5, 0.128], ["C", 0.0, 0.8333, 0.128], ["C", 0.0, 0.3333, 0.128], ["Si", 0.1667, 0.6667, 0.1707], ["Si", 0.3333, 0.0, 0.1707], ["Si", 0.1667, 0.1667, 0.1707], ["Si", 0.3333, 0.5, 0.1707], ["Si", 0.5, 0.8333, 0.1707], ["Si", 0.5, 0.3333, 0.1707], ["Si", 0.6667, 0.6667, 0.1707], ["Si", 0.8333, 0.0, 0.1707], ["Si", 0.6667, 0.1667, 0.1707], ["Si", 0.8333, 0.5, 0.1707], ["Si", 0.0, 0.8333, 0.1707], ["Si", 0.0, 0.3333, 0.1707], ["C", 1.0, 0.5, 0.1848], ["C", 0.1667, 0.8333, 0.1848], ["C", 0.0, 0.0, 0.1848], ["C", 0.1667, 0.3333, 0.1848], ["C", 0.3333, 0.6667, 0.1848], ["C", 0.3333, 0.1667, 0.1848], ["C", 0.5, 0.5, 0.1848], ["C", 0.6667, 0.8333, 0.1848], ["C", 0.5, 1.0, 0.1848], ["C", 0.6667, 0.3333, 0.1848], ["C", 0.8333, 0.6667, 0.1848], ["C", 0.8333, 0.1667, 0.1848], ["Si", 1.0, 0.5, 0.2276], ["Si", 0.1667, 0.8333, 0.2276], ["Si", 0.0, 0.0, 0.2276], ["Si", 0.1667, 0.3333, 0.2276], ["Si", 0.3333, 0.6667, 0.2276], ["Si", 0.3333, 0.1667, 0.2276], ["Si", 0.5, 0.5, 0.2276], ["Si", 0.6667, 0.8333, 0.2276], ["Si", 0.5, 1.0, 0.2276], ["Si", 0.6667, 0.3333, 0.2276], ["Si", 0.8333, 0.6667, 0.2276], ["Si", 0.8333, 0.1667, 0.2276], ["C", 0.1667, 0.6667, 0.2418], ["C", 0.3333, 0.0, 0.2418], ["C", 0.1667, 0.1667, 0.2418], ["C", 0.3333, 0.5, 0.2418], ["C", 0.5, 0.8333, 0.2418], ["C", 0.5, 0.3333, 0.2418], ["C", 0.6667, 0.6667, 0.2418], ["C", 0.8333, 0.0, 0.2418], ["C", 0.6667, 0.1667, 0.2418], ["C", 0.8333, 0.5, 0.2418], ["C", 0.0, 0.8333, 0.2418], ["C", 0.0, 0.3333, 0.2418], ["H", 0.1667, 0.6667, 0.266], ["H", 0.3333, 0.0, 0.266], ["H", 0.1667, 0.1667, 0.266], ["H", 0.3333, 0.5, 0.266], ["H", 0.5, 0.8333, 0.266], ["H", 0.5, 0.3333, 0.266], ["H", 0.6667, 0.6667, 0.266], ["H", 0.8333, 0.0, 0.266], ["H", 0.6667, 0.1667, 0.266], ["H", 0.8333, 0.5, 0.266], ["H", 0.0, 0.8333, 0.266], ["H", 0.0, 0.3333, 0.266], ["O", 0.0183, 0.4918, 0.9665], ["O", 0.9334, 0.0556, 0.7691], ["O", 0.4775, 0.5177, 0.9619], ["O", 0.5388, 0.1859, 0.8249], ["O", 0.4744, 0.8266, 0.8256], ["O", 0.2211, 0.074, 0.8148], ["O", 0.3302, 0.6726, 0.9626], ["Ta", 0.8293, 0.7828, 0.8564], ["Sn", 0.5561, 0.4881, 0.7431], ["O", 0.6847, 0.341, 0.6566], ["Ta", 0.166, 0.4048, 0.8237], ["O", 0.4672, 0.9034, 0.7138], ["Sn", 0.6603, 0.1626, 0.6875], ["O", 0.0241, 0.0149, 0.9616], ["O", 0.9906, 0.5962, 0.7551], ["O", 0.3063, 0.3501, 0.9122], ["O", 0.1052, 0.385, 0.7083], ["O", 0.5004, 0.1783, 0.7091], ["O", 0.8096, 0.3563, 0.7074], ["O", 0.8144, 0.6559, 0.6552], ["O", 0.2727, 0.0432, 0.911], ["Sn", 0.8368, 0.8504, 0.7523], ["O", 0.9402, 0.3085, 0.7601], ["Ta", 0.7928, 0.1216, 0.7633], ["O", 0.335, 0.1689, 0.9638], ["O", 0.4667, 0.8847, 0.913], ["O", 0.7942, 0.107, 0.7135], ["O", 0.9013, 0.665, 0.8792], ["Sn", 0.2523, 0.7867, 0.6909], ["O", 0.816, 0.8435, 0.7077], ["Sn", 0.4095, 0.0217, 0.7438], ["O", 0.5734, 0.3551, 0.7703], ["O", 0.2699, 0.6389, 0.7214], ["O", 0.854, 0.1844, 0.9634], ["O", 0.6073, 0.4575, 0.9088], ["O", 0.1819, 0.8426, 0.6551], ["O", 0.7405, 0.997, 0.907], ["Sn", 0.1886, 0.1571, 0.9342], ["O", 0.6776, 0.8334, 0.6539], ["Sn", 0.4667, 0.7581, 0.7454], ["Sn", 0.9301, 0.6658, 0.7899], ["O", 0.1713, 0.3374, 0.6569], ["O", 0.8347, 0.1795, 0.6569], ["O", 0.1717, 0.2869, 0.7932], ["O", 0.1022, 0.4565, 0.915], ["O", 0.1865, 0.7589, 0.9078], ["O", 0.1785, 0.8419, 0.964], ["O", 0.1028, 0.7688, 0.8156], ["O", 0.8193, 0.655, 0.9613], ["O", 0.0104, 0.2645, 0.8474], ["O", 0.1005, 0.1213, 0.7146], ["Sn", 0.9837, 0.1739, 0.6882], ["O", 0.3151, 0.1448, 0.752], ["O", 0.3308, 0.9344, 0.8538], ["O", 0.3693, 0.2443, 0.8654], ["Sn", 0.3114, 0.4945, 0.6884], ["O", 0.8139, 0.4659, 0.8096], ["Sn", 0.4599, 0.4556, 0.8781], ["Ta", 0.7807, 0.6095, 0.9187], ["O", 0.8529, 0.7688, 0.816], ["O", 0.1382, 0.5675, 0.8473], ["O", 0.1929, 0.5509, 0.7912], ["O", 0.3275, 0.1738, 0.6575], ["O", 0.7206, 0.3392, 0.9607], ["O", 0.0274, 0.8783, 0.7654], ["O", 0.0338, 0.6544, 0.6999], ["Ta", 0.8987, 0.1284, 0.8797], ["O", 0.6717, 0.8947, 0.7588], ["O", 0.4734, 0.9995, 0.9633], ["O", 0.7555, 0.7679, 0.9072], ["O", 0.4984, 0.5313, 0.6566], ["O", 0.312, 0.6587, 0.6594], ["Ta", 0.8875, 0.3459, 0.9384], ["O", 0.5184, 0.0163, 0.657], ["O", 0.9914, 0.0311, 0.657], ["O", 0.637, 0.6195, 0.8574], ["Sn", 0.5578, 0.0137, 0.8506], ["O", 0.9769, 0.4987, 0.6536], ["Ta", 0.6678, 0.2865, 0.7959], ["O", 0.4588, 0.6304, 0.9054], ["Sn", 0.1411, 0.0959, 0.7769], ["O", 0.6535, 0.8389, 0.9628], ["O", 0.3301, 0.464, 0.845], ["Sn", 0.2973, 0.5037, 0.9364], ["O", 0.763, 0.1633, 0.8031], ["Sn", 0.0575, 0.5854, 0.8861], ["Ta", 0.316, 0.9122, 0.9313], ["O", 0.7506, 0.6441, 0.7623], ["O", 0.169, 0.325, 0.9638], ["Sn", 0.0951, 0.497, 0.7471], ["O", 0.8456, 0.2609, 0.8989], ["O", 0.037, 0.134, 0.9039], ["O", 0.8133, 0.9554, 0.8552], ["O", 0.8942, 0.5123, 0.9172], ["Sn", 0.2737, 0.754, 0.8153], ["Ta", 0.8585, 0.5178, 0.685], ["Ta", 0.2423, 0.0503, 0.8553], ["O", 0.3581, 0.8432, 0.77], ["Sn", 0.2952, 0.1558, 0.702], ["O", 0.3855, 0.3765, 0.7116], ["Ta", 0.6035, 0.8242, 0.9218], ["Ta", 0.683, 0.703, 0.6824], ["O", 0.6162, 0.1375, 0.7588], ["O", 0.4503, 0.5781, 0.7619], ["O", 0.6963, 0.5447, 0.7046], ["O", 0.047, 0.9392, 0.8651], ["O", 0.516, 0.6662, 0.7052], ["O", 0.2404, 0.943, 0.713]]}, "structure_after_r2scan": {"lattice_angstrom": [[9.228, 5.328, 0.0], [-9.228, 5.328, 0.0], [0.0, 0.0, 44.253]], "sites_fractional": [["Si", 0.9958, 0.5004, 0.6178], ["Si", 0.1674, 0.8325, 0.62], ["Si", 0.9971, 0.0044, 0.6208], ["Si", 0.1686, 0.3311, 0.6186], ["Si", 0.3272, 0.6637, 0.6206], ["Si", 0.3292, 0.1636, 0.6217], ["Si", 0.4978, 0.5021, 0.6198], ["Si", 0.6665, 0.8337, 0.6183], ["Si", 0.5009, 0.0017, 0.6204], ["Si", 0.6663, 0.3334, 0.6196], ["Si", 0.8301, 0.6659, 0.6182], ["Si", 0.8323, 0.1677, 0.619], ["C", 0.165, 0.6657, 0.605], ["C", 0.3336, 0.0003, 0.6061], ["C", 0.1656, 0.1644, 0.6051], ["C", 0.3319, 0.501, 0.6055], ["C", 0.4964, 0.8315, 0.6067], ["C", 0.4978, 0.3331, 0.6072], ["C", 0.6648, 0.6663, 0.6046], ["C", 0.8312, 0.0013, 0.6049], ["C", 0.6661, 0.1675, 0.6053], ["C", 0.8295, 0.4999, 0.6041], ["C", 0.999, 0.8351, 0.607], ["C", 0.0005, 0.3336, 0.6057], ["Si", 0.1669, 0.6666, 0.5624], ["Si", 0.3335, 0.0003, 0.5631], ["Si", 0.1665, 0.1657, 0.5627], ["Si", 0.3331, 0.5005, 0.5625], ["Si", 0.4987, 0.8327, 0.563], ["Si", 0.4994, 0.333, 0.5633], ["Si", 0.6661, 0.6661, 0.5621], ["Si", 0.8332, 0.0004, 0.5624], ["Si", 0.6664, 0.1666, 0.5625], ["Si", 0.8321, 0.4998, 0.5619], ["Si", 0.0001, 0.8341, 0.5631], ["Si", 0.0002, 0.3331, 0.5625], ["C", 0.1667, 0.5, 0.5483], ["C", 0.3333, 0.8333, 0.5483], ["C", 0.1667, 1.0, 0.5483], ["C", 0.3333, 0.3333, 0.5483], ["C", 0.5, 0.6667, 0.5483], ["C", 0.5, 0.1667, 0.5483], ["C", 0.6667, 0.5, 0.5483], ["C", 0.8333, 0.8333, 0.5483], ["C", 0.6667, 1.0, 0.5483], ["C", 0.8333, 0.3333, 0.5483], ["C", 0.0, 0.6667, 0.5483], ["C", 0.0, 0.1667, 0.5483], ["Si", 0.1667, 0.5, 0.5055], ["Si", 0.3333, 0.8333, 0.5055], ["Si", 0.1667, 1.0, 0.5055], ["Si", 0.3333, 0.3333, 0.5055], ["Si", 0.5, 0.6667, 0.5055], ["Si", 0.5, 0.1667, 0.5055], ["Si", 0.6667, 0.5, 0.5055], ["Si", 0.8333, 0.8333, 0.5055], ["Si", 0.6667, 1.0, 0.5055], ["Si", 0.8333, 0.3333, 0.5055], ["Si", 0.0, 0.6667, 0.5055], ["Si", 0.0, 0.1667, 0.5055], ["C", 0.1667, 0.6667, 0.4912], ["C", 0.3333, 0.0, 0.4912], ["C", 0.1667, 0.1667, 0.4912], ["C", 0.3333, 0.5, 0.4912], ["C", 0.5, 0.8333, 0.4912], ["C", 0.5, 0.3333, 0.4912], ["C", 0.6667, 0.6667, 0.4912], ["C", 0.8333, 0.0, 0.4912], ["C", 0.6667, 0.1667, 0.4912], ["C", 0.8333, 0.5, 0.4912], ["C", 0.0, 0.8333, 0.4912], ["C", 0.0, 0.3333, 0.4912], ["Si", 0.1667, 0.6667, 0.4486], ["Si", 0.3333, 0.0, 0.4486], ["Si", 0.1667, 0.1667, 0.4486], ["Si", 0.3333, 0.5, 0.4486], ["Si", 0.5, 0.8333, 0.4486], ["Si", 0.5, 0.3333, 0.4486], ["Si", 0.6667, 0.6667, 0.4486], ["Si", 0.8333, 0.0, 0.4486], ["Si", 0.6667, 0.1667, 0.4486], ["Si", 0.8333, 0.5, 0.4486], ["Si", 0.0, 0.8333, 0.4486], ["Si", 0.0, 0.3333, 0.4486], ["C", 1.0, 0.5, 0.4345], ["C", 0.1667, 0.8333, 0.4345], ["C", 0.0, 0.0, 0.4345], ["C", 0.1667, 0.3333, 0.4345], ["C", 0.3333, 0.6667, 0.4345], ["C", 0.3333, 0.1667, 0.4345], ["C", 0.5, 0.5, 0.4345], ["C", 0.6667, 0.8333, 0.4345], ["C", 0.5, 1.0, 0.4345], ["C", 0.6667, 0.3333, 0.4345], ["C", 0.8333, 0.6667, 0.4345], ["C", 0.8333, 0.1667, 0.4345], ["Si", 1.0, 0.5, 0.3917], ["Si", 0.1667, 0.8333, 0.3917], ["Si", 0.0, 0.0, 0.3917], ["Si", 0.1667, 0.3333, 0.3917], ["Si", 0.3333, 0.6667, 0.3917], ["Si", 0.3333, 0.1667, 0.3917], ["Si", 0.5, 0.5, 0.3917], ["Si", 0.6667, 0.8333, 0.3917], ["Si", 0.5, 1.0, 0.3917], ["Si", 0.6667, 0.3333, 0.3917], ["Si", 0.8333, 0.6667, 0.3917], ["Si", 0.8333, 0.1667, 0.3917], ["C", 0.1667, 0.6667, 0.3774], ["C", 0.3333, 0.0, 0.3774], ["C", 0.1667, 0.1667, 0.3774], ["C", 0.3333, 0.5, 0.3774], ["C", 0.5, 0.8333, 0.3774], ["C", 0.5, 0.3333, 0.3774], ["C", 0.6667, 0.6667, 0.3774], ["C", 0.8333, 0.0, 0.3774], ["C", 0.6667, 0.1667, 0.3774], ["C", 0.8333, 0.5, 0.3774], ["C", 0.0, 0.8333, 0.3774], ["C", 0.0, 0.3333, 0.3774], ["H", 0.1667, 0.6667, 0.3532], ["H", 0.3333, 0.0, 0.3532], ["H", 0.1667, 0.1667, 0.3532], ["H", 0.3333, 0.5, 0.3532], ["H", 0.5, 0.8333, 0.3532], ["H", 0.5, 0.3333, 0.3532], ["H", 0.6667, 0.6667, 0.3532], ["H", 0.8333, 0.0, 0.3532], ["H", 0.6667, 0.1667, 0.3532], ["H", 0.8333, 0.5, 0.3532], ["H", 0.0, 0.8333, 0.3532], ["H", 0.0, 0.3333, 0.3532], ["Si", 0.0034, 0.5001, 0.0021], ["Si", 0.1671, 0.8336, 0.0007], ["Si", 0.0048, 0.001, 0.9986], ["Si", 0.1686, 0.3305, 0.0019], ["Si", 0.3334, 0.6673, 0.0003], ["Si", 0.3362, 0.1651, 0.9998], ["Si", 0.4978, 0.5022, 0.9981], ["Si", 0.6651, 0.833, 0.0005], ["Si", 0.496, 0.9962, 0.9986], ["Si", 0.6747, 0.3337, 0.9971], ["Si", 0.8319, 0.6648, 0.9977], ["Si", 0.8375, 0.1669, 0.0003], ["C", 0.1681, 0.6681, 0.0146], ["C", 0.3343, 0.9993, 0.0146], ["C", 0.1696, 0.1651, 0.0148], ["C", 0.3328, 0.5002, 0.0147], ["C", 0.4998, 0.8337, 0.0142], ["C", 0.5055, 0.3353, 0.0114], ["C", 0.6672, 0.6665, 0.0131], ["C", 0.8356, 0.9993, 0.0131], ["C", 0.6665, 0.1641, 0.0122], ["C", 0.8345, 0.5005, 0.0134], ["C", 0.9984, 0.8312, 0.0129], ["C", 0.002, 0.332, 0.0153], ["Si", 0.167, 0.667, 0.0571], ["Si", 0.3336, 0.9999, 0.0569], ["Si", 0.1672, 0.166, 0.057], ["Si", 0.3333, 0.5002, 0.0569], ["Si", 0.4997, 0.8335, 0.0568], ["Si", 0.5016, 0.334, 0.0556], ["Si", 0.6668, 0.6663, 0.0562], ["Si", 0.8339, 0.9999, 0.0564], ["Si", 0.6661, 0.1661, 0.056], ["Si", 0.8328, 0.5001, 0.0564], ["Si", 0.9992, 0.8327, 0.0562], ["Si", 0.0004, 0.3329, 0.0574], ["C", 0.1667, 0.5, 0.071], ["C", 0.3333, 0.8333, 0.071], ["C", 0.1667, 1.0, 0.071], ["C", 0.3333, 0.3333, 0.071], ["C", 0.5, 0.6667, 0.071], ["C", 0.5, 0.1667, 0.071], ["C", 0.6667, 0.5, 0.071], ["C", 0.8333, 0.8333, 0.071], ["C", 0.6667, 1.0, 0.071], ["C", 0.8333, 0.3333, 0.071], ["C", 0.0, 0.6667, 0.071], ["C", 0.0, 0.1667, 0.071], ["Si", 0.1667, 0.5, 0.1138], ["Si", 0.3333, 0.8333, 0.1138], ["Si", 0.1667, 1.0, 0.1138], ["Si", 0.3333, 0.3333, 0.1138], ["Si", 0.5, 0.6667, 0.1138], ["Si", 0.5, 0.1667, 0.1138], ["Si", 0.6667, 0.5, 0.1138], ["Si", 0.8333, 0.8333, 0.1138], ["Si", 0.6667, 1.0, 0.1138], ["Si", 0.8333, 0.3333, 0.1138], ["Si", 0.0, 0.6667, 0.1138], ["Si", 0.0, 0.1667, 0.1138], ["C", 0.1667, 0.6667, 0.128], ["C", 0.3333, 0.0, 0.128], ["C", 0.1667, 0.1667, 0.128], ["C", 0.3333, 0.5, 0.128], ["C", 0.5, 0.8333, 0.128], ["C", 0.5, 0.3333, 0.128], ["C", 0.6667, 0.6667, 0.128], ["C", 0.8333, 0.0, 0.128], ["C", 0.6667, 0.1667, 0.128], ["C", 0.8333, 0.5, 0.128], ["C", 0.0, 0.8333, 0.128], ["C", 0.0, 0.3333, 0.128], ["Si", 0.1667, 0.6667, 0.1707], ["Si", 0.3333, 0.0, 0.1707], ["Si", 0.1667, 0.1667, 0.1707], ["Si", 0.3333, 0.5, 0.1707], ["Si", 0.5, 0.8333, 0.1707], ["Si", 0.5, 0.3333, 0.1707], ["Si", 0.6667, 0.6667, 0.1707], ["Si", 0.8333, 0.0, 0.1707], ["Si", 0.6667, 0.1667, 0.1707], ["Si", 0.8333, 0.5, 0.1707], ["Si", 0.0, 0.8333, 0.1707], ["Si", 0.0, 0.3333, 0.1707], ["C", 1.0, 0.5, 0.1848], ["C", 0.1667, 0.8333, 0.1848], ["C", 0.0, 0.0, 0.1848], ["C", 0.1667, 0.3333, 0.1848], ["C", 0.3333, 0.6667, 0.1848], ["C", 0.3333, 0.1667, 0.1848], ["C", 0.5, 0.5, 0.1848], ["C", 0.6667, 0.8333, 0.1848], ["C", 0.5, 1.0, 0.1848], ["C", 0.6667, 0.3333, 0.1848], ["C", 0.8333, 0.6667, 0.1848], ["C", 0.8333, 0.1667, 0.1848], ["Si", 1.0, 0.5, 0.2276], ["Si", 0.1667, 0.8333, 0.2276], ["Si", 0.0, 0.0, 0.2276], ["Si", 0.1667, 0.3333, 0.2276], ["Si", 0.3333, 0.6667, 0.2276], ["Si", 0.3333, 0.1667, 0.2276], ["Si", 0.5, 0.5, 0.2276], ["Si", 0.6667, 0.8333, 0.2276], ["Si", 0.5, 1.0, 0.2276], ["Si", 0.6667, 0.3333, 0.2276], ["Si", 0.8333, 0.6667, 0.2276], ["Si", 0.8333, 0.1667, 0.2276], ["C", 0.1667, 0.6667, 0.2418], ["C", 0.3333, 0.0, 0.2418], ["C", 0.1667, 0.1667, 0.2418], ["C", 0.3333, 0.5, 0.2418], ["C", 0.5, 0.8333, 0.2418], ["C", 0.5, 0.3333, 0.2418], ["C", 0.6667, 0.6667, 0.2418], ["C", 0.8333, 0.0, 0.2418], ["C", 0.6667, 0.1667, 0.2418], ["C", 0.8333, 0.5, 0.2418], ["C", 0.0, 0.8333, 0.2418], ["C", 0.0, 0.3333, 0.2418], ["H", 0.1667, 0.6667, 0.266], ["H", 0.3333, 0.0, 0.266], ["H", 0.1667, 0.1667, 0.266], ["H", 0.3333, 0.5, 0.266], ["H", 0.5, 0.8333, 0.266], ["H", 0.5, 0.3333, 0.266], ["H", 0.6667, 0.6667, 0.266], ["H", 0.8333, 0.0, 0.266], ["H", 0.6667, 0.1667, 0.266], ["H", 0.8333, 0.5, 0.266], ["H", 0.0, 0.8333, 0.266], ["H", 0.0, 0.3333, 0.266], ["O", 0.0066, 0.4898, 0.9654], ["O", 0.9139, 0.031, 0.7736], ["O", 0.483, 0.5139, 0.9621], ["O", 0.5781, 0.1463, 0.8352], ["O", 0.4429, 0.7978, 0.8313], ["O", 0.2064, 0.0492, 0.8148], ["O", 0.3325, 0.6719, 0.9632], ["Ta", 0.7935, 0.787, 0.8553], ["Sn", 0.5438, 0.454, 0.7454], ["O", 0.6843, 0.3352, 0.6573], ["Ta", 0.1588, 0.3846, 0.8217], ["O", 0.4554, 0.8797, 0.7154], ["Sn", 0.6582, 0.1556, 0.686], ["O", 0.0195, 0.0108, 0.9621], ["O", 0.9333, 0.5155, 0.7642], ["O", 0.3165, 0.3502, 0.9134], ["O", 0.0913, 0.3754, 0.7001], ["O", 0.5026, 0.1656, 0.7108], ["O", 0.8119, 0.3517, 0.7077], ["O", 0.8092, 0.6491, 0.6563], ["O", 0.24, 0.0291, 0.9103], ["Sn", 0.8069, 0.8222, 0.7585], ["O", 0.9727, 0.2775, 0.7511], ["Ta", 0.799, 0.1171, 0.7604], ["O", 0.3331, 0.1504, 0.9629], ["O", 0.4887, 0.9308, 0.9035], ["O", 0.7806, 0.0922, 0.7129], ["O", 0.8855, 0.701, 0.8789], ["Sn", 0.2524, 0.7722, 0.6909], ["O", 0.796, 0.8221, 0.7127], ["Sn", 0.4102, 0.0067, 0.745], ["O", 0.5618, 0.3252, 0.775], ["O", 0.252, 0.6155, 0.7224], ["O", 0.8553, 0.1889, 0.9631], ["O", 0.6127, 0.4625, 0.905], ["O", 0.1713, 0.8246, 0.6564], ["O", 0.7556, 0.0091, 0.9128], ["Sn", 0.1837, 0.159, 0.9367], ["O", 0.6771, 0.8262, 0.6552], ["Sn", 0.4469, 0.7296, 0.7468], ["Sn", 0.9055, 0.6425, 0.7927], ["O", 0.1821, 0.3237, 0.6554], ["O", 0.8315, 0.1728, 0.657], ["O", 0.1689, 0.2622, 0.7934], ["O", 0.1106, 0.4471, 0.9178], ["O", 0.209, 0.7554, 0.9088], ["O", 0.1757, 0.8402, 0.9634], ["O", 0.0835, 0.7509, 0.816], ["O", 0.8211, 0.6549, 0.9602], ["O", 0.0021, 0.2511, 0.8469], ["O", 0.0954, 0.1108, 0.7152], ["Sn", 0.9796, 0.1596, 0.6871], ["O", 0.307, 0.1237, 0.7525], ["O", 0.2975, 0.9277, 0.857], ["O", 0.3571, 0.2342, 0.8633], ["Sn", 0.3098, 0.4785, 0.6865], ["O", 0.7814, 0.4557, 0.8174], ["Sn", 0.4491, 0.4494, 0.8779], ["Ta", 0.7826, 0.6168, 0.917], ["O", 0.8333, 0.7718, 0.815], ["O", 0.1319, 0.5566, 0.8481], ["O", 0.1927, 0.5356, 0.7931], ["O", 0.3264, 0.1597, 0.6583], ["O", 0.7131, 0.3365, 0.9596], ["O", 0.0064, 0.8519, 0.7649], ["O", 0.0252, 0.6287, 0.7054], ["Ta", 0.9024, 0.1232, 0.8805], ["O", 0.6533, 0.8791, 0.7606], ["O", 0.4731, 0.9813, 0.9612], ["O", 0.7301, 0.7641, 0.9086], ["O", 0.4962, 0.5231, 0.657], ["O", 0.3087, 0.649, 0.6594], ["Ta", 0.8769, 0.3428, 0.9385], ["O", 0.5129, 0.007, 0.6575], ["O", 0.9884, 0.0194, 0.6573], ["O", 0.6114, 0.6208, 0.8557], ["Sn", 0.5012, 0.9605, 0.8584], ["O", 0.9752, 0.5044, 0.6541], ["Ta", 0.6699, 0.2713, 0.8021], ["O", 0.4483, 0.6428, 0.9061], ["Sn", 0.1267, 0.0699, 0.776], ["O", 0.6508, 0.8351, 0.9635], ["O", 0.3188, 0.4504, 0.8452], ["Sn", 0.3097, 0.5047, 0.9385], ["O", 0.8165, 0.2213, 0.7975], ["Sn", 0.0816, 0.5705, 0.8892], ["Ta", 0.3093, 0.9202, 0.9318], ["O", 0.7338, 0.6145, 0.7648], ["O", 0.1764, 0.3231, 0.9645], ["Sn", 0.0389, 0.4727, 0.7345], ["O", 0.853, 0.2629, 0.8973], ["O", 0.0421, 0.1527, 0.9071], ["O", 0.7439, 0.9475, 0.8577], ["O", 0.9013, 0.5213, 0.9128], ["Sn", 0.2475, 0.7225, 0.8142], ["Ta", 0.8483, 0.5113, 0.6841], ["Ta", 0.2118, 0.0465, 0.8563], ["O", 0.3476, 0.8247, 0.772], ["Sn", 0.2887, 0.1369, 0.7025], ["O", 0.3781, 0.3577, 0.7123], ["Ta", 0.605, 0.8347, 0.9232], ["Ta", 0.674, 0.694, 0.6842], ["O", 0.6092, 0.1126, 0.7645], ["O", 0.4523, 0.5601, 0.7632], ["O", 0.6875, 0.5294, 0.7056], ["O", 0.0065, 0.9828, 0.8625], ["O", 0.5009, 0.6493, 0.7055], ["O", 0.2382, 0.9273, 0.7135]]}, "definitions": "The barrier for holes is the channel's valence edge less the insulator's, and that for electrons is the insulator's conduction edge less the channel's. By our own rule, the glass's valence edge passes over one filled level for every 20 anions, which in oxides usually puts it 0.2 to 0.7 eV under the highest, and with nitrogen can put it further. Its conduction edge passes over up to as many empty levels that are spread over fewer than ten atoms.", "run_times": ["r²SCAN and HSE06 on the channel's crystal (8 atoms): 8 s on 16 vCPUs (Intel Xeon).", "melt, quench and vibrations of the glass with PET-MAD, 6 runs (112 atoms): 1,865 to 2,452 s each on 4 vCPUs (AMD EPYC).", "r²SCAN relaxation of the glass in the DFT code, 6 runs (112 atoms): 153 to 952 s each on 16 vCPUs (AMD EPYC, Intel Xeon).", "levels of the glass in the DFT code, once with HSE06 and twice with dielectric-dependent PBE0, 6 runs (112 atoms): 381 to 1,181 s each on 16 vCPUs (AMD EPYC, Intel Xeon).", "melt and quench of the insulator on the channel with PET-MAD, 10 runs (276 atoms): 595 to 3,825 s each on 16 vCPUs (AMD EPYC, Intel Xeon).", "r²SCAN relaxation of the stack in the DFT code, 10 runs (372 atoms): 335 to 848 s each on 16 vCPUs (Intel Xeon)."]}